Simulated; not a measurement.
{"series": "surface segregation, as the crystal changes (dopant: Sc; its sublattice: cation sites; face: (000-1)-2×2 with metal adatoms; cover: none)", "what_changes": "the crystal", "about": "These values are gathered from the members' own records, and the series may have further members that aren't given here. A pair of members is compared in the methods that have both. The methods disagree on it if two put it in opposite orders, each by more than any stated margin, and it's otherwise too close to tell if one is within that margin. Signs are counted likewise. A percentage is null where the mean size is within the margin. Agreement between methods doesn't show that they're right.", "quantities": [{"quantity": "the segregation energy from a deep layer to the lowest site in the outermost layer of the atoms that it replaces, with any cover left in place, in eV", "methods_and_checks": ["Plane-wave PAW DFT on slabs in the DFT code, with no zero-point terms. The structures were relaxed with r²SCAN+rVV10, and any other method is a single point on those. This sort of step missed our check against measurements. Against 6 measured segregation enthalpies on Si(001) and Ge(001), r²SCAN+rVV10 was off by 0.29 eV on average (53% of their mean size), and too low in 4. On the same structures the error was 0.30 eV (53%) in HSE06-D3(BJ), 0.26 eV (47%) in rev-vdW-DF2, 0.28 eV (51%) in RPBE. Of 9 differences over 0.3 eV between those cases, r²SCAN+rVV10 had the right sign in 8, and was off by 0.39 eV (72%) on average. The references are all one laboratory's, from growth that may not have reached equilibrium, and no compound was checked. RPBE has no dispersion term, so can put a state that dispersion binds, as it does a large adsorbed molecule, far too high. The methods' agreement is therefore also counted without it. "], "members": [{"member": "AlN", "r²SCAN+rVV10": -1.87, "HSE06-D3(BJ)": -1.72, "rev-vdW-DF2": -1.85, "RPBE": -1.99, "ωB97M-V": -1.84}, {"member": "GaN", "r²SCAN+rVV10": -1.67, "HSE06-D3(BJ)": -1.57, "rev-vdW-DF2": -1.55, "RPBE": -1.57, "ωB97M-V": -1.78}], "agreement": {"margin": 0.03, "all methods but RPBE": {"on_each_member's_sign": {"agree": 2, "disagree": 0}, "on_each_pair's_order": {"agree": 1, "disagree": 0}}, "all methods": {"on_each_member's_sign": {"agree": 2, "disagree": 0}, "on_each_pair's_order": {"agree": 1, "disagree": 0}}, "HSE06-D3(BJ) against r²SCAN+rVV10": {"on_each_member's_sign": {"agree": 2, "disagree": 0}, "on_each_pair's_order": {"agree": 1, "disagree": 0}, "mean_difference": 0.125, "mean_absolute_difference_as_percent_of_the_mean_size": 7.1, "mean_absolute_difference_in_changes_between_members_as_percent_of_their_mean_size": 25.0}, "rev-vdW-DF2 against r²SCAN+rVV10": {"on_each_member's_sign": {"agree": 2, "disagree": 0}, "on_each_pair's_order": {"agree": 1, "disagree": 0}, "mean_difference": 0.07, "mean_absolute_difference_as_percent_of_the_mean_size": 4.0, "mean_absolute_difference_in_changes_between_members_as_percent_of_their_mean_size": 50.0}, "ωB97M-V against r²SCAN+rVV10": {"on_each_member's_sign": {"agree": 2, "disagree": 0}, "on_each_pair's_order": {"agree": 1, "disagree": 0}, "mean_difference": -0.04, "mean_absolute_difference_as_percent_of_the_mean_size": 4.0, "mean_absolute_difference_in_changes_between_members_as_percent_of_their_mean_size": 70.0}, "RPBE against r²SCAN+rVV10": {"on_each_member's_sign": {"agree": 2, "disagree": 0}, "on_each_pair's_order": {"agree": 1, "disagree": 0}, "mean_difference": -0.01, "mean_absolute_difference_as_percent_of_the_mean_size": 6.2, "mean_absolute_difference_in_changes_between_members_as_percent_of_their_mean_size": 110.0}}}, {"quantity": "the segregation energy from a deep layer to the lowest site in the second outermost layer of the atoms that it replaces, with any cover left in place, in eV", "methods_and_checks": ["Plane-wave PAW DFT on slabs in the DFT code, with no zero-point terms. The structures were relaxed with r²SCAN+rVV10, and any other method is a single point on those. This sort of step missed our check against measurements. Against 6 measured segregation enthalpies on Si(001) and Ge(001), r²SCAN+rVV10 was off by 0.29 eV on average (53% of their mean size), and too low in 4. On the same structures the error was 0.30 eV (53%) in HSE06-D3(BJ), 0.26 eV (47%) in rev-vdW-DF2, 0.28 eV (51%) in RPBE. Of 9 differences over 0.3 eV between those cases, r²SCAN+rVV10 had the right sign in 8, and was off by 0.39 eV (72%) on average. The references are all one laboratory's, from growth that may not have reached equilibrium, and no compound was checked. RPBE has no dispersion term, so can put a state that dispersion binds, as it does a large adsorbed molecule, far too high. The methods' agreement is therefore also counted without it. "], "members": [{"member": "AlN", "r²SCAN+rVV10": -1.41, "HSE06-D3(BJ)": -1.4, "rev-vdW-DF2": -1.31, "RPBE": -1.34, "ωB97M-V": -1.5}, {"member": "GaN", "r²SCAN+rVV10": -1.34, "HSE06-D3(BJ)": -1.33, "rev-vdW-DF2": -1.2, "RPBE": -1.21, "ωB97M-V": -1.5}], "agreement": {"margin": 0.03, "all methods but RPBE": {"on_each_member's_sign": {"agree": 2, "disagree": 0}, "on_each_pair's_order": {"agree": 0, "disagree": 0, "too_close_to_tell": 1}}, "all methods": {"on_each_member's_sign": {"agree": 2, "disagree": 0}, "on_each_pair's_order": {"agree": 0, "disagree": 0, "too_close_to_tell": 1}}, "HSE06-D3(BJ) against r²SCAN+rVV10": {"on_each_member's_sign": {"agree": 2, "disagree": 0}, "on_each_pair's_order": {"agree": 1, "disagree": 0}, "mean_difference": 0.01, "mean_absolute_difference_as_percent_of_the_mean_size": 0.7, "mean_absolute_difference_in_changes_between_members_as_percent_of_their_mean_size": 0.0}, "rev-vdW-DF2 against r²SCAN+rVV10": {"on_each_member's_sign": {"agree": 2, "disagree": 0}, "on_each_pair's_order": {"agree": 1, "disagree": 0}, "mean_difference": 0.12, "mean_absolute_difference_as_percent_of_the_mean_size": 8.7, "mean_absolute_difference_in_changes_between_members_as_percent_of_their_mean_size": 57.1}, "ωB97M-V against r²SCAN+rVV10": {"on_each_member's_sign": {"agree": 2, "disagree": 0}, "on_each_pair's_order": {"agree": 0, "disagree": 0, "too_close_to_tell": 1}, "mean_difference": -0.125, "mean_absolute_difference_as_percent_of_the_mean_size": 9.1, "mean_absolute_difference_in_changes_between_members_as_percent_of_their_mean_size": 100.0}, "RPBE against r²SCAN+rVV10": {"on_each_member's_sign": {"agree": 2, "disagree": 0}, "on_each_pair's_order": {"agree": 1, "disagree": 0}, "mean_difference": 0.1, "mean_absolute_difference_as_percent_of_the_mean_size": 7.3, "mean_absolute_difference_in_changes_between_members_as_percent_of_their_mean_size": 85.7}}}]}